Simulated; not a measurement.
{"formula": "RuZnP", "space_group": "Pnma", "property": "Bader charges", "method": {"name": "r²SCAN, with Bader's analysis of the density", "program": "our DFT code", "known_error": "In our tests on over 100 crystals, our DFT code's and VASP's mean charges of an element differed by 0.01 e in the median, and by about 0.3 e at most, in perchlorates, where our DFT code's match a calculation with all the electrons."}, "notes": ["A Bader charge is not an oxidation state: in a salt it's usually smaller, and in an alloy it also counts how the atoms share the space.", "Our own script averages the atoms' charges, and gives any maximum of the density on a bond between two like atoms of a non-metal or metalloid to those atoms.", "Electrons between the atoms, as in an electride, count as an atom's unless the density has a maximum there."], "values": {"mean_charges_e": {"Ru": -0.17, "Zn": 0.56, "P": -0.39}, "mean_basin_volumes_Å3": {"Ru": 15.6, "Zn": 11.7, "P": 14.8}}, "structure": {"cell": {"a": 6.347, "b": 3.9, "c": 6.792}, "sites": [["Ru", "4c", 0.1636, 0.25, 0.0195], ["Zn", "4c", 0.0504, 0.25, 0.6262], ["P", "4c", 0.315, 0.25, 0.3404]], "relaxed_in": "r²SCAN", "starting_structure": "a calculated one from the Alexandria database"}, "ground_state": {"method": "r²SCAN", "program": "our DFT code", "energy_above_hull_meV_per_atom": 57, "magnetic_order": "none"}, "run_times": {"this_property": ["Our DFT code, r²SCAN single point with Bader charges (12 atoms, 540 k-points): 38 s on 4 vCPUs (AMD EPYC)."]}}